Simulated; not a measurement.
{"series": "on β-Si₃N₄(0001) with 6.0 NH₂ and 6.0 NH per nm²: first HfCl₄ binds at N–H and loses Cl as HCl; then NH₃ replaces the grafted group's Cl with NH₂, releasing HCl (three times); and in this step MCl₃ binds at the grafted group's N–H and loses Cl as HCl", "what_changes": "the central atom M", "about": "These values are gathered from the members' own records, and the series may have further members that aren't given here. A pair of members is compared in the methods that have both. The methods disagree on it if two put it in opposite orders, each by more than any stated margin, and it's otherwise too close to tell if one is within that margin. Signs are counted likewise. A percentage is null where the mean size is within the margin. Agreement between methods doesn't show that they're right.", "quantities": [{"quantity": "the barrier from the lowest earlier minimum on the surface to the saddle, in eV", "methods_and_checks": ["Plane-wave PAW DFT on slabs in the DFT code, with no zero-point terms. A learned potential proposed the structures, r²SCAN+rVV10 converged them, and any other method is a single point on those. This sort of step missed our check against measurements. Against 4 measured apparent activation energies, of silanes with silica's OH and of water with Al–CH₃, with zero-point terms added, r²SCAN+rVV10 was off by 0.27 eV on average (31% of their mean size), and too low in 2. On the same structures the error was 0.26 eV (30%) in HSE06-D3(BJ), 0.28 eV (33%) in rev-vdW-DF2, 0.48 eV (56%) in RPBE. Of 5 differences over 0.3 eV between those cases, r²SCAN+rVV10 had the right sign in 3, and was off by 0.45 eV (55%) on average. One reference was measured in supercritical CO₂, and one is our slope through two measured rates. No barrier of a metal precursor, or on a nitride, was checked. As a rough test of energies, one molecule's ligand exchanges in r²SCAN+rVV10 released this share of a whole cycle's measured heat, which includes the film's condensation: 72% for Al₂O₃. RPBE has no dispersion term, so can put a state that dispersion binds, as it does a large adsorbed molecule, far too high. The methods' agreement is therefore also counted without it."], "members": [{"member": "Al (monomer)", "note": "Its own record lists a doubt. It counts from a metastable form of the surface, which other members may not. In such a lowest product the bridging N usually keeps both its H atoms, and the graft can gain a further bond to the surface, which the value includes. Its saddle is very loose, or another motion's.", "r²SCAN+rVV10": 1.24, "HSE06-D3(BJ)": 1.27, "rev-vdW-DF2": 1.11, "RPBE": 0.91, "ωB97M-V": 1.28}, {"member": "B", "note": "Its own record lists a doubt. It counts from a metastable form of the surface, which other members may not. Its barrier is out of a deeper well, in which a bond has already changed. In such a lowest product the bridging N usually keeps both its H atoms, and the graft can gain a further bond to the surface, which the value includes.", "r²SCAN+rVV10": 0.84, "HSE06-D3(BJ)": 0.91, "rev-vdW-DF2": 0.81, "RPBE": 0.79, "ωB97M-V": 0.81}], "agreement": {"margin": 0.03, "all methods but RPBE": {"on_each_member's_sign": {"agree": 2, "disagree": 0}, "on_each_pair's_order": {"agree": 1, "disagree": 0}}, "all methods": {"on_each_member's_sign": {"agree": 2, "disagree": 0}, "on_each_pair's_order": {"agree": 1, "disagree": 0}}, "HSE06-D3(BJ) against r²SCAN+rVV10": {"on_each_member's_sign": {"agree": 2, "disagree": 0}, "on_each_pair's_order": {"agree": 1, "disagree": 0}, "mean_difference": 0.05, "mean_absolute_difference_as_percent_of_the_mean_size": 4.8, "mean_absolute_difference_in_changes_between_members_as_percent_of_their_mean_size": 10.0}, "rev-vdW-DF2 against r²SCAN+rVV10": {"on_each_member's_sign": {"agree": 2, "disagree": 0}, "on_each_pair's_order": {"agree": 1, "disagree": 0}, "mean_difference": -0.08, "mean_absolute_difference_as_percent_of_the_mean_size": 7.7, "mean_absolute_difference_in_changes_between_members_as_percent_of_their_mean_size": 25.0}, "ωB97M-V against r²SCAN+rVV10": {"on_each_member's_sign": {"agree": 2, "disagree": 0}, "on_each_pair's_order": {"agree": 1, "disagree": 0}, "mean_difference": 0.005, "mean_absolute_difference_as_percent_of_the_mean_size": 3.4, "mean_absolute_difference_in_changes_between_members_as_percent_of_their_mean_size": 17.5}, "RPBE against r²SCAN+rVV10": {"on_each_member's_sign": {"agree": 2, "disagree": 0}, "on_each_pair's_order": {"agree": 1, "disagree": 0}, "mean_difference": -0.19, "mean_absolute_difference_as_percent_of_the_mean_size": 18.3, "mean_absolute_difference_in_changes_between_members_as_percent_of_their_mean_size": 70.0}}}, {"quantity": "the largest rise on the whole way from the reactants to the products, any desorption included, in eV", "methods_and_checks": ["Plane-wave PAW DFT on slabs in the DFT code, with no zero-point terms. A learned potential proposed the structures, r²SCAN+rVV10 converged them, and any other method is a single point on those. This sort of step missed our check against measurements. Against 4 measured apparent activation energies, of silanes with silica's OH and of water with Al–CH₃, with zero-point terms added, r²SCAN+rVV10 was off by 0.27 eV on average (31% of their mean size), and too low in 2. On the same structures the error was 0.26 eV (30%) in HSE06-D3(BJ), 0.28 eV (33%) in rev-vdW-DF2, 0.48 eV (56%) in RPBE. Of 5 differences over 0.3 eV between those cases, r²SCAN+rVV10 had the right sign in 3, and was off by 0.45 eV (55%) on average. One reference was measured in supercritical CO₂, and one is our slope through two measured rates. No barrier of a metal precursor, or on a nitride, was checked. As a rough test of energies, one molecule's ligand exchanges in r²SCAN+rVV10 released this share of a whole cycle's measured heat, which includes the film's condensation: 72% for Al₂O₃. RPBE has no dispersion term, so can put a state that dispersion binds, as it does a large adsorbed molecule, far too high. The methods' agreement is therefore also counted without it."], "members": [{"member": "Al (monomer)", "note": "Its own record lists a doubt. It counts from a metastable form of the surface, which other members may not. In such a lowest product the bridging N usually keeps both its H atoms, and the graft can gain a further bond to the surface, which the value includes.", "r²SCAN+rVV10": 1.7, "HSE06-D3(BJ)": 1.73, "rev-vdW-DF2": 1.51, "RPBE": 0.99, "ωB97M-V": 1.72}, {"member": "B", "note": "Its own record lists a doubt. It counts from a metastable form of the surface, which other members may not. Its barrier is out of a deeper well, in which a bond has already changed. In such a lowest product the bridging N usually keeps both its H atoms, and the graft can gain a further bond to the surface, which the value includes.", "r²SCAN+rVV10": 1.33, "HSE06-D3(BJ)": 1.39, "rev-vdW-DF2": 1.25, "RPBE": 0.89, "ωB97M-V": 1.28}], "agreement": {"margin": 0.03, "all methods but RPBE": {"on_each_member's_sign": {"agree": 2, "disagree": 0}, "on_each_pair's_order": {"agree": 1, "disagree": 0}}, "all methods": {"on_each_member's_sign": {"agree": 2, "disagree": 0}, "on_each_pair's_order": {"agree": 1, "disagree": 0}}, "HSE06-D3(BJ) against r²SCAN+rVV10": {"on_each_member's_sign": {"agree": 2, "disagree": 0}, "on_each_pair's_order": {"agree": 1, "disagree": 0}, "mean_difference": 0.045, "mean_absolute_difference_as_percent_of_the_mean_size": 3.0, "mean_absolute_difference_in_changes_between_members_as_percent_of_their_mean_size": 8.1}, "rev-vdW-DF2 against r²SCAN+rVV10": {"on_each_member's_sign": {"agree": 2, "disagree": 0}, "on_each_pair's_order": {"agree": 1, "disagree": 0}, "mean_difference": -0.135, "mean_absolute_difference_as_percent_of_the_mean_size": 8.9, "mean_absolute_difference_in_changes_between_members_as_percent_of_their_mean_size": 29.7}, "ωB97M-V against r²SCAN+rVV10": {"on_each_member's_sign": {"agree": 2, "disagree": 0}, "on_each_pair's_order": {"agree": 1, "disagree": 0}, "mean_difference": -0.015, "mean_absolute_difference_as_percent_of_the_mean_size": 2.3, "mean_absolute_difference_in_changes_between_members_as_percent_of_their_mean_size": 18.9}, "RPBE against r²SCAN+rVV10": {"on_each_member's_sign": {"agree": 2, "disagree": 0}, "on_each_pair's_order": {"agree": 1, "disagree": 0}, "mean_difference": -0.575, "mean_absolute_difference_as_percent_of_the_mean_size": 38.0, "mean_absolute_difference_in_changes_between_members_as_percent_of_their_mean_size": 73.0}}}, {"quantity": "the saddle's energy from the gas, in eV", "methods_and_checks": ["Plane-wave PAW DFT on slabs in the DFT code, with no zero-point terms. A learned potential proposed the structures, r²SCAN+rVV10 converged them, and any other method is a single point on those. This sort of step missed our check against measurements. Against 4 measured apparent activation energies, of silanes with silica's OH and of water with Al–CH₃, with zero-point terms added, r²SCAN+rVV10 was off by 0.27 eV on average (31% of their mean size), and too low in 2. On the same structures the error was 0.26 eV (30%) in HSE06-D3(BJ), 0.28 eV (33%) in rev-vdW-DF2, 0.48 eV (56%) in RPBE. Of 5 differences over 0.3 eV between those cases, r²SCAN+rVV10 had the right sign in 3, and was off by 0.45 eV (55%) on average. One reference was measured in supercritical CO₂, and one is our slope through two measured rates. No barrier of a metal precursor, or on a nitride, was checked. As a rough test of energies, one molecule's ligand exchanges in r²SCAN+rVV10 released this share of a whole cycle's measured heat, which includes the film's condensation: 72% for Al₂O₃. RPBE has no dispersion term, so can put a state that dispersion binds, as it does a large adsorbed molecule, far too high. The methods' agreement is therefore also counted without it."], "members": [{"member": "Al (monomer)", "note": "Its own record lists a doubt. It counts from a metastable form of the surface, which other members may not. In such a lowest product the bridging N usually keeps both its H atoms, and the graft can gain a further bond to the surface, which the value includes. Its saddle is very loose, or another motion's.", "r²SCAN+rVV10": -1.96, "HSE06-D3(BJ)": -2.08, "rev-vdW-DF2": -1.79, "RPBE": -1.02, "ωB97M-V": -2.0}, {"member": "B", "note": "Its own record lists a doubt. It counts from a metastable form of the surface, which other members may not. Its barrier is out of a deeper well, in which a bond has already changed. In such a lowest product the bridging N usually keeps both its H atoms, and the graft can gain a further bond to the surface, which the value includes.", "r²SCAN+rVV10": -1.79, "HSE06-D3(BJ)": -1.84, "rev-vdW-DF2": -1.62, "RPBE": -0.72, "ωB97M-V": -1.82}], "agreement": {"margin": 0.03, "all methods but RPBE": {"on_each_member's_sign": {"agree": 2, "disagree": 0}, "on_each_pair's_order": {"agree": 1, "disagree": 0}}, "all methods": {"on_each_member's_sign": {"agree": 2, "disagree": 0}, "on_each_pair's_order": {"agree": 1, "disagree": 0}}, "HSE06-D3(BJ) against r²SCAN+rVV10": {"on_each_member's_sign": {"agree": 2, "disagree": 0}, "on_each_pair's_order": {"agree": 1, "disagree": 0}, "mean_difference": -0.085, "mean_absolute_difference_as_percent_of_the_mean_size": 4.5, "mean_absolute_difference_in_changes_between_members_as_percent_of_their_mean_size": 41.2}, "rev-vdW-DF2 against r²SCAN+rVV10": {"on_each_member's_sign": {"agree": 2, "disagree": 0}, "on_each_pair's_order": {"agree": 1, "disagree": 0}, "mean_difference": 0.17, "mean_absolute_difference_as_percent_of_the_mean_size": 9.1, "mean_absolute_difference_in_changes_between_members_as_percent_of_their_mean_size": 0.0}, "ωB97M-V against r²SCAN+rVV10": {"on_each_member's_sign": {"agree": 2, "disagree": 0}, "on_each_pair's_order": {"agree": 1, "disagree": 0}, "mean_difference": -0.035, "mean_absolute_difference_as_percent_of_the_mean_size": 1.9, "mean_absolute_difference_in_changes_between_members_as_percent_of_their_mean_size": 5.9}, "RPBE against r²SCAN+rVV10": {"on_each_member's_sign": {"agree": 2, "disagree": 0}, "on_each_pair's_order": {"agree": 1, "disagree": 0}, "mean_difference": 1.0, "mean_absolute_difference_as_percent_of_the_mean_size": 53.6, "mean_absolute_difference_in_changes_between_members_as_percent_of_their_mean_size": 76.5}}}, {"quantity": "the adsorption energy, in eV", "methods_and_checks": ["Plane-wave PAW DFT on slabs in the DFT code, with no zero-point terms. A learned potential proposed the structures, r²SCAN+rVV10 converged them, and any other method is a single point on those. This sort of step missed our check against measurements. Against 4 measured apparent activation energies, of silanes with silica's OH and of water with Al–CH₃, with zero-point terms added, r²SCAN+rVV10 was off by 0.27 eV on average (31% of their mean size), and too low in 2. On the same structures the error was 0.26 eV (30%) in HSE06-D3(BJ), 0.28 eV (33%) in rev-vdW-DF2, 0.48 eV (56%) in RPBE. Of 5 differences over 0.3 eV between those cases, r²SCAN+rVV10 had the right sign in 3, and was off by 0.45 eV (55%) on average. One reference was measured in supercritical CO₂, and one is our slope through two measured rates. No barrier of a metal precursor, or on a nitride, was checked. As a rough test of energies, one molecule's ligand exchanges in r²SCAN+rVV10 released this share of a whole cycle's measured heat, which includes the film's condensation: 72% for Al₂O₃. RPBE has no dispersion term, so can put a state that dispersion binds, as it does a large adsorbed molecule, far too high. The methods' agreement is therefore also counted without it."], "members": [{"member": "Al (monomer)", "note": "Its own record lists a doubt. It counts from a metastable form of the surface, which other members may not. In such a lowest product the bridging N usually keeps both its H atoms, and the graft can gain a further bond to the surface, which the value includes.", "r²SCAN+rVV10": -3.2, "HSE06-D3(BJ)": -3.35, "rev-vdW-DF2": -2.9, "RPBE": -1.93, "ωB97M-V": -3.28}, {"member": "B", "note": "Its own record lists a doubt. It counts from a metastable form of the surface, which other members may not. Its barrier is out of a deeper well, in which a bond has already changed. In such a lowest product the bridging N usually keeps both its H atoms, and the graft can gain a further bond to the surface, which the value includes.", "r²SCAN+rVV10": -2.46, "HSE06-D3(BJ)": -2.54, "rev-vdW-DF2": -2.23, "RPBE": -1.08, "ωB97M-V": -2.52}], "agreement": {"margin": 0.03, "all methods but RPBE": {"on_each_member's_sign": {"agree": 2, "disagree": 0}, "on_each_pair's_order": {"agree": 1, "disagree": 0}}, "all methods": {"on_each_member's_sign": {"agree": 2, "disagree": 0}, "on_each_pair's_order": {"agree": 1, "disagree": 0}}, "HSE06-D3(BJ) against r²SCAN+rVV10": {"on_each_member's_sign": {"agree": 2, "disagree": 0}, "on_each_pair's_order": {"agree": 1, "disagree": 0}, "mean_difference": -0.115, "mean_absolute_difference_as_percent_of_the_mean_size": 4.1, "mean_absolute_difference_in_changes_between_members_as_percent_of_their_mean_size": 9.5}, "rev-vdW-DF2 against r²SCAN+rVV10": {"on_each_member's_sign": {"agree": 2, "disagree": 0}, "on_each_pair's_order": {"agree": 1, "disagree": 0}, "mean_difference": 0.265, "mean_absolute_difference_as_percent_of_the_mean_size": 9.4, "mean_absolute_difference_in_changes_between_members_as_percent_of_their_mean_size": 9.5}, "ωB97M-V against r²SCAN+rVV10": {"on_each_member's_sign": {"agree": 2, "disagree": 0}, "on_each_pair's_order": {"agree": 1, "disagree": 0}, "mean_difference": -0.07, "mean_absolute_difference_as_percent_of_the_mean_size": 2.5, "mean_absolute_difference_in_changes_between_members_as_percent_of_their_mean_size": 2.7}, "RPBE against r²SCAN+rVV10": {"on_each_member's_sign": {"agree": 2, "disagree": 0}, "on_each_pair's_order": {"agree": 1, "disagree": 0}, "mean_difference": 1.33, "mean_absolute_difference_as_percent_of_the_mean_size": 46.8, "mean_absolute_difference_in_changes_between_members_as_percent_of_their_mean_size": 14.9}}}, {"quantity": "the reaction energy, in eV", "methods_and_checks": ["Plane-wave PAW DFT on slabs in the DFT code, with no zero-point terms. A learned potential proposed the structures, r²SCAN+rVV10 converged them, and any other method is a single point on those. This sort of step missed our check against measurements. Against 4 measured apparent activation energies, of silanes with silica's OH and of water with Al–CH₃, with zero-point terms added, r²SCAN+rVV10 was off by 0.27 eV on average (31% of their mean size), and too low in 2. On the same structures the error was 0.26 eV (30%) in HSE06-D3(BJ), 0.28 eV (33%) in rev-vdW-DF2, 0.48 eV (56%) in RPBE. Of 5 differences over 0.3 eV between those cases, r²SCAN+rVV10 had the right sign in 3, and was off by 0.45 eV (55%) on average. One reference was measured in supercritical CO₂, and one is our slope through two measured rates. No barrier of a metal precursor, or on a nitride, was checked. As a rough test of energies, one molecule's ligand exchanges in r²SCAN+rVV10 released this share of a whole cycle's measured heat, which includes the film's condensation: 72% for Al₂O₃. RPBE has no dispersion term, so can put a state that dispersion binds, as it does a large adsorbed molecule, far too high. The methods' agreement is therefore also counted without it."], "members": [{"member": "Al (monomer)", "note": "Its own record lists a doubt. It counts from a metastable form of the surface, which other members may not. In such a lowest product the bridging N usually keeps both its H atoms, and the graft can gain a further bond to the surface, which the value includes.", "r²SCAN+rVV10": -1.96, "HSE06-D3(BJ)": -2.05, "rev-vdW-DF2": -1.85, "RPBE": -1.48, "ωB97M-V": -2.03}, {"member": "B", "note": "Its own record lists a doubt. It counts from a metastable form of the surface, which other members may not. Its barrier is out of a deeper well, in which a bond has already changed. In such a lowest product the bridging N usually keeps both its H atoms, and the graft can gain a further bond to the surface, which the value includes.", "r²SCAN+rVV10": -1.93, "HSE06-D3(BJ)": -2.06, "rev-vdW-DF2": -1.88, "RPBE": -1.4, "ωB97M-V": -2.07}], "agreement": {"margin": 0.03, "all methods but RPBE": {"on_each_member's_sign": {"agree": 2, "disagree": 0}, "on_each_pair's_order": {"agree": 0, "disagree": 0, "too_close_to_tell": 1}}, "all methods": {"on_each_member's_sign": {"agree": 2, "disagree": 0}, "on_each_pair's_order": {"agree": 0, "disagree": 1}}, "HSE06-D3(BJ) against r²SCAN+rVV10": {"on_each_member's_sign": {"agree": 2, "disagree": 0}, "on_each_pair's_order": {"agree": 0, "disagree": 0, "too_close_to_tell": 1}, "mean_difference": -0.11, "mean_absolute_difference_as_percent_of_the_mean_size": 5.7, "mean_absolute_difference_in_changes_between_members_as_percent_of_their_mean_size": 133.3}, "rev-vdW-DF2 against r²SCAN+rVV10": {"on_each_member's_sign": {"agree": 2, "disagree": 0}, "on_each_pair's_order": {"agree": 0, "disagree": 0, "too_close_to_tell": 1}, "mean_difference": 0.08, "mean_absolute_difference_as_percent_of_the_mean_size": 4.1, "mean_absolute_difference_in_changes_between_members_as_percent_of_their_mean_size": 200.0}, "ωB97M-V against r²SCAN+rVV10": {"on_each_member's_sign": {"agree": 2, "disagree": 0}, "on_each_pair's_order": {"agree": 0, "disagree": 0, "too_close_to_tell": 1}, "mean_difference": -0.105, "mean_absolute_difference_as_percent_of_the_mean_size": 5.4, "mean_absolute_difference_in_changes_between_members_as_percent_of_their_mean_size": 233.3}, "RPBE against r²SCAN+rVV10": {"on_each_member's_sign": {"agree": 2, "disagree": 0}, "on_each_pair's_order": {"agree": 0, "disagree": 0, "too_close_to_tell": 1}, "mean_difference": 0.505, "mean_absolute_difference_as_percent_of_the_mean_size": 26.0, "mean_absolute_difference_in_changes_between_members_as_percent_of_their_mean_size": 166.7}}}]}